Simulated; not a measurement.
{"formula": "CsCO2F", "space_group": "P2_1/m", "property": "electric field gradients and quadrupole couplings", "method": {"name": "r²SCAN", "program": "dft", "known_error": "In our tests on 74 crystals, 83 quadrupole couplings of various elements lay typically 10% from the measured ones, and within 25% four times in five, though small ones can be far off."}, "notes": ["The gradients are for atoms at rest. Vzz is the tensor's principal value of largest size. A coupling is the size of eQVzz/h, for the isotope's tabulated quadrupole moment Q (Stone, IAEA, INDC(NDS)-0833, 2021).", "The remaining notes are on the crystal's structure and ground state.", "The gap in r²SCAN is typically 20 to 30% too narrow, by our tests."], "structure": {"cell": {"a": 4.977, "b": 5.993, "c": 7.754, "beta": 109.97}, "sites": [["Cs", "2e", 0.0726, 0.25, 0.2742], ["C", "2e", 0.4915, 0.25, 0.7288], ["O", "4f", 0.3994, 0.061, 0.6909], ["F", "2e", 0.7948, 0.25, 0.8483]], "relaxed_in": "r²SCAN", "starting_structure": "a calculated one, made by putting other elements into a structure from the Materials Project or the Crystallography Open Database and relaxing it with the learned potential PET-OMat"}, "values": {"sites": {"Cs": {"Vzz_1e21_V_per_m2": 4.7, "asymmetry": 0.59, "isotope": "133Cs", "quadrupole_coupling_size_MHz": 0.39, "highest_NQR_line_MHz": 0.08}, "C": {"Vzz_1e21_V_per_m2": -3.79, "asymmetry": 0.12}, "O": {"Vzz_1e21_V_per_m2": -11.9, "asymmetry": 0.71, "Vzz_axis": "at 88° to its shortest bond (to C)", "isotope": "17O", "quadrupole_coupling_size_MHz": 7.36, "highest_NQR_line_MHz": 2.04}, "F": {"Vzz_1e21_V_per_m2": 21.3, "asymmetry": 0.28}}}, "ground_state": {"method": "r²SCAN", "program": "dft", "energy_above_hull_meV_per_atom": 2, "magnetic_order": "none"}, "notes_on_the_results": {"notes": ["By Löwdin's projections, O's p orbital along the axis of Vzz holds 1.76 electrons, and the two across it 1.51 each on average. These counts move charge from anions to cations, so they compare only between sites with like neighbours, and to about 0.03 electron. In our tests such counts followed large changes of a gradient, but not always those of about 10%."]}, "run_times": {"this_property": ["r²SCAN single point with electric field gradients (10 atoms, 180 k-points): 14 s on 4 vCPUs (Intel Xeon).", "r²SCAN single point (10 atoms, 180 k-points): 23 s on 4 vCPUs (Intel Xeon).", "Together these used 2.5 vCPU-minutes."]}}